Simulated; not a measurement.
{"material": "amorphous Ge₅Se₇₈S₁₇", "family": "selector and phase-change alloys", "design": {"base": "Se", "second": "S", "second_percent": 17, "third": "Ge", "third_percent": 5, "fourth": null, "fourth_percent": 0}, "nominal_atomic_percent": {"Ge": 5.0, "S": 17.0, "Se": 78.0}, "method": "One cell of this glass, which learned potentials quenched from the melt and DFT then relaxed. One cell's values scatter about the glass's. The melts were cooled under a load, which was chosen to bring six trial glasses near their measured densities. So fast a quench leaves more disorder than a real glass has, and the composition may really crystallise or unmix. VASP then calculated the cells in r²SCAN+rVV10 at one k-point, without spin. A cell counts as relaxed if no force is over 0.15 eV/Å. A learned potential proposes how the ions follow a strain or a field, and directions in which it slides are pinned. That can leave one cell's modulus a fifth too high. The moduli are Voigt's averages, an upper bound. Neighbours are counted within 0.4 Å of the sum of their covalent radii but not across four-membered rings, and their means are over the atoms. The mean bond length averages each kind of bond's median. The formation energy is from the elements' crystals and molecules, whose runs had their own cutoff and k-meshes, with no correction. The electrons' responses are plain r²SCAN's. The spectrum is of independent electrons on a finer mesh, with the empty bands raised by HSE06's shift. Tauc's line is fitted where α is 100,000 to 400,000 per cm. The index is at 1550 nm, from that spectrum alone. The index leaves out the defects' absorption, below the Tauc gap or under 0.25 eV in r²SCAN. A nearly gapless cell's index can be a fifth from the others'.", "check_against_measurements": {"summary": "Against measurements on chalcogenide films and glasses, this method's mean error, and its root-mean-square error in a change, were: density 3% low and 4% (32 cases, and 1 with no value); Young's modulus 14% low and 20% (32 cases); index 7% high and 11% (18 cases); dielectric constant κ 4% high and 24% (8 cases, and 2 with no value); Tauc gap 22% low and 29% (27 cases). Over amorphous materials of all sorts, they were 1% high and 2% for 50 bond lengths, and 1% high and 13% for 53 coordination numbers. Between like materials the Tauc gap did no better than predicting no change. There were too few cases to judge dielectric constant κ. No formation energy or thermal conductivity was compared.", "properties": {"density": {"bar": "met", "least_change_taken_as_resolved": "10%"}, "Young's modulus": {"bar": "missed, with an error in a change of 20%, against a bar of 13% and 44% for predicting no change", "least_change_taken_as_resolved": "22%"}, "refractive index": {"bar": "missed, with an error in a change of 11%, against a bar of 3.5% and 22% for predicting no change", "least_change_taken_as_resolved": "13%"}, "mean bond length": {"bar": "missed, with an error in a change of 2.7% among films, against a bar of 2% and 22% for predicting no change", "least_change_taken_as_resolved": "4%"}, "mean coordination number": {"bar": "missed, with an error in a change of 13% (15% among films), against a bar of 10% and 69% for predicting no change", "least_change_taken_as_resolved": "17%"}}, "failed": {"Tauc gap, between like materials": "an error in a change of 29%, against a bar of 9% and 24% for predicting no change"}}, "atoms_in_the_cell": {"Ge": 5, "S": 17, "Se": 78}, "density_g_per_cm3": 3.805, "youngs_modulus_gpa": 10.707, "mean_coordination": 2.1, "mean_bond_length_angstrom": 2.317, "formation_energy_ev_per_atom": 0.046, "static_dielectric_constant": 6.949, "refractive_index": 2.457, "tauc_gap_ev": 1.713, "bulk_modulus_gpa": 9.405, "shear_modulus_gpa": 4.086, "electronic_dielectric_constant": 6.043, "hse06_gap_between_levels_at_gamma_ev": 1.875, "failures": [], "structure_from_the_learned_potential": {"cubic_cell_side_angstrom": 14.593, "positions_angstrom": {"Ge": [[9.836, 6.886, 13.872], [7.554, 0.023, 2.285], [7.629, 12.936, 13.914], [10.136, 4.707, 2.058], [7.086, 13.12, 11.041]], "S": [[9.244, 4.906, 8.84], [10.285, 11.186, 3.28], [9.035, 10.093, 9.214], [2.128, 6.025, 7.395], [3.839, 10.07, 4.73], [12.505, 2.167, 1.449], [13.199, 13.397, 5.46], [4.381, 8.67, 1.392], [12.53, 10.399, 0.961], [10.501, 2.498, 1.646], [13.402, 0.133, 9.938], [10.082, 7.74, 6.745], [3.826, 2.282, 13.048], [6.3, 4.291, 6.889], [5.225, 12.245, 10.119], [8.376, 11.705, 12.23], [6.564, 14.491, 12.716]], "Se": [[0.533, 11.944, 10.206], [11.645, 10.392, 4.833], [9.254, 2.942, 12.99], [13.48, 7.656, 11.038], [11.451, 7.714, 8.453], [9.322, 8.911, 0.4], [2.998, 13.286, 5.078], [10.769, 3.603, 5.376], [1.958, 5.894, 0.548], [11.897, 0.637, 8.407], [3.954, 11.948, 11.897], [2.026, 3.391, 12.412], [5.037, 5.785, 9.556], [0.785, 12.646, 2.528], [9.144, 2.113, 6.458], [9.225, 13.913, 0.758], [8.477, 5.292, 0.449], [2.983, 2.773, 7.426], [12.157, 4.211, 10.953], [14.563, 8.656, 9.211], [7.278, 8.008, 11.587], [12.393, 13.414, 11.399], [8.031, 3.162, 9.549], [12.039, 6.105, 1.812], [2.384, 13.733, 12.094], [12.39, 14.004, 3.53], [7.592, 7.867, 3.237], [13.4, 1.617, 3.361], [1.036, 12.73, 7.952], [3.839, 2.722, 4.198], [2.88, 6.743, 9.352], [8.624, 10.848, 7.151], [7.334, 3.556, 11.73], [10.91, 10.369, 14.054], [14.274, 9.372, 0.099], [11.628, 13.329, 7.038], [12.078, 6.084, 14.065], [7.068, 2.616, 5.616], [11.206, 9.978, 9.26], [9.992, 1.284, 11.442], [1.842, 7.282, 13.266], [13.874, 5.001, 5.463], [14.144, 5.387, 10.795], [9.456, 6.961, 11.572], [0.894, 3.933, 14.374], [8.48, 14.138, 4.429], [4.784, 14.547, 5.803], [7.188, 12.652, 7.631], [1.815, 14.524, 3.354], [6.569, 7.574, 9.42], [9.391, 5.127, 4.285], [5.463, 13.51, 1.861], [5.483, 5.878, 5.602], [4.09, 0.814, 7.929], [0.896, 11.23, 13.857], [4.817, 9.272, 13.903], [6.972, 2.324, 1.885], [6.847, 7.784, 5.508], [8.324, 11.809, 4.053], [6.339, 11.607, 0.797], [1.662, 9.949, 10.278], [13.78, 3.034, 6.92], [2.365, 11.663, 1.007], [1.017, 1.806, 6.37], [5.781, 7.069, 1.962], [2.697, 4.749, 3.763], [4.122, 7.353, 12.707], [11.188, 8.086, 4.848], [8.291, 14.023, 9.193], [3.056, 0.424, 13.938], [0.348, 4.386, 3.513], [4.643, 2.099, 2.052], [11.298, 4.199, 8.703], [3.624, 10.333, 6.846], [1.562, 7.59, 5.923], [11.516, 0.279, 12.979], [3.215, 7.9, 4.333], [1.228, 10.734, 6.89]]}}, "structure_relaxed_by_dft": {"cubic_cell_side_angstrom": 14.556, "positions_angstrom": {"Ge": [[9.851, 6.772, 13.649], [7.523, 14.371, 2.316], [7.739, 12.897, 13.776], [10.012, 4.711, 1.954], [7.064, 13.096, 10.915]], "S": [[9.16, 4.953, 8.657], [10.017, 10.991, 3.158], [9.195, 9.993, 9.244], [2.06, 6.084, 7.323], [3.849, 10.133, 4.77], [12.122, 1.957, 1.409], [13.327, 13.458, 5.581], [4.368, 8.588, 1.39], [12.397, 10.451, 0.958], [10.172, 2.451, 1.832], [13.51, 0.149, 10.092], [10.461, 7.707, 6.542], [3.827, 2.475, 13.098], [6.264, 4.349, 6.726], [5.159, 12.05, 10.235], [8.547, 11.786, 12.025], [6.569, 14.436, 12.642]], "Se": [[0.569, 11.982, 10.308], [11.578, 10.605, 4.681], [9.156, 2.923, 12.864], [13.468, 7.569, 11.092], [11.614, 7.668, 8.404], [9.346, 8.752, 0.297], [3.262, 13.411, 5.233], [10.731, 3.804, 5.186], [1.631, 6.069, 0.511], [12.059, 0.758, 8.524], [3.997, 11.957, 12.11], [1.973, 3.478, 12.399], [4.938, 5.683, 9.471], [0.958, 12.618, 2.861], [9.014, 2.179, 5.962], [9.248, 13.858, 0.774], [8.391, 5.276, 0.285], [2.778, 2.86, 7.825], [12.089, 4.155, 10.766], [0.014, 8.692, 9.34], [7.241, 7.958, 11.475], [12.314, 13.361, 11.378], [7.902, 3.248, 9.41], [12.042, 5.896, 1.613], [2.48, 13.769, 12.24], [12.369, 13.837, 3.664], [7.533, 7.974, 3.267], [13.21, 1.507, 3.237], [1.202, 12.75, 8.076], [3.923, 2.718, 4.346], [2.836, 6.742, 9.298], [8.702, 10.712, 7.166], [7.273, 3.628, 11.616], [10.837, 10.328, 13.96], [14.196, 9.412, 0.21], [11.728, 13.456, 7.15], [12.041, 5.844, 13.822], [7.047, 2.968, 5.12], [11.367, 9.937, 9.184], [9.822, 1.349, 11.172], [1.773, 7.351, 13.135], [14.006, 4.952, 5.258], [14.081, 5.309, 10.601], [9.447, 6.996, 11.354], [0.716, 4.01, 14.273], [8.331, 13.89, 4.514], [4.8, 0.159, 6.346], [7.014, 12.264, 7.61], [1.918, 0.049, 3.518], [6.474, 7.481, 9.332], [9.381, 5.371, 4.173], [5.528, 13.109, 1.853], [5.366, 6.076, 5.683], [3.802, 0.87, 8.409], [0.953, 11.251, 14.059], [4.87, 9.102, 13.858], [6.815, 2.057, 1.822], [6.812, 7.895, 5.594], [8.108, 11.558, 4.101], [6.561, 11.386, 0.625], [1.693, 9.975, 10.471], [13.671, 3.016, 6.697], [2.412, 11.545, 1.288], [1.053, 1.843, 6.462], [5.777, 7.025, 2.083], [2.844, 4.673, 3.618], [4.073, 7.21, 12.669], [11.772, 8.284, 4.854], [7.999, 14.002, 8.919], [3.173, 0.595, 14.02], [0.524, 4.208, 3.352], [4.548, 1.583, 2.354], [11.184, 4.183, 8.512], [3.693, 10.302, 6.904], [1.49, 7.707, 5.93], [11.219, 0.268, 12.799], [3.157, 7.996, 4.339], [1.305, 10.743, 6.988]]}}, "run_times": ["melt and quench on a learned NEP in LAMMPS, and an anneal on PET-MAD-S 1.6, 6 runs (100 atoms): 1,018 to 1,081 s each on 4 vCPUs (AMD EPYC).", "r²SCAN+rVV10 relaxation in VASP, 6 runs (100 atoms): 785 to 3,427 s each on 16 vCPUs (AMD EPYC, Intel Xeon).", "r²SCAN response to a field in VASP, 4 runs (100 atoms): 1,822 to 4,208 s each on 16 vCPUs (AMD EPYC).", "r²SCAN+rVV10 force constants in VASP, 4 runs (100 atoms): 643 to 1,033 s each on 16 vCPUs (AMD EPYC).", "r²SCAN+rVV10 elastic constants in VASP, 6 runs (100 atoms): 953 to 1,639 s each on 16 vCPUs (AMD EPYC).", "HSE06 levels in VASP, 4 runs (100 atoms): 178 to 354 s each on 16 vCPUs (AMD EPYC, Intel Xeon).", "r²SCAN optical spectrum in VASP, 4 runs (100 atoms): 814 to 1,018 s each on 16 vCPUs (AMD EPYC)."]}